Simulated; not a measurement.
{"formula": "PdCu5Au2", "space_group": "I4/mmm", "property": "Mössbauer parameters", "of": {"nucleus": "197Au"}, "method": {"name": "r²SCAN", "program": "dft", "known_error": "Those of linear gold(I) were 11 to 38% too small, and those of square-planar gold(III) up to 1.9 mm/s off, most of all where the measured one is near zero."}, "notes": ["Spin–orbit coupling is left out, which can move the gradients at and beside Au. In our tests it moved some heavy elements' by next to nothing, and Bi's in Bi₂Se₃ by over half."], "values": {"sites": {"Au": {"isomer_shift_mm_per_s": null, "quadrupole_splitting_mm_per_s": -1.14, "Vzz_1e21_V_per_m2": -10.2, "asymmetry": 0.57, "Vzz_axis": "at right angles to c (towards a neighbouring Pd)"}}}, "structure": {"cell": {"a": 5.46, "c": 7.226}, "sites": [["Pd", "2a", 0, 0, 0], ["Cu", "2b", 0, 0, 0.5], ["Cu", "8f", 0.25, 0.25, 0.25], ["Au", "4c", 0, 0.5, 0]], "relaxed_in": "r²SCAN", "starting_structure": "a calculated one from the Alexandria database"}, "ground_state": {"method": "r²SCAN", "program": "dft", "energy_above_hull_meV_per_atom": 10, "magnetic_order": "none"}, "notes_on_the_results": {"notes": ["The parameters are for atoms at rest. Velocities are for the γ ray of 77.3 keV. The splitting has the sign of eQVzz, for the ground level's tabulated quadrupole moment Q of +547 mb (Stone, IAEA, INDC(NDS)-0833, 2021).", "At Au the isomer shift comes out as +2.43 mm/s.", "By Löwdin's projections in the DFT code, Au's d orbitals hold 9.73 electrons, and dxy + dx²−y² − (dxz + dyz)/2 − dz² is +0.01, with z along the axis of Vzz. These counts move charge from anions to cations, so they compare only between sites with like neighbours, and to about 0.03 electron. A positive imbalance makes Vzz more positive, but uneven p orbitals, which aren't counted, often outweigh it.", "The isomer shift is against a source in Pt, from the density at the nucleus by a straight line that is fitted to the measured shifts of 12 sites. It misses those by nearly a fifth of their range, so the shift isn't given as a value."]}, "run_times": {"this_property": ["r²SCAN single point with electric field gradients (8 atoms, 16×16×16 k-mesh): 99 s on 4 vCPUs (Intel Xeon).", "r²SCAN single point with electric field gradients on a coarser k-mesh as a check (8 atoms, 12×12×12 k-mesh): 38 s on 4 vCPUs (Intel Xeon).", "r²SCAN single point (8 atoms, 10×10×10 k-mesh): 26 s on 4 vCPUs (AMD EPYC).", "Together these used 11 vCPU-minutes."]}}